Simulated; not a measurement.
{"formula": "Ba3CoRu2O9", "space_group": "Cmcm", "property": "band gap", "method": {"name": "HSE06, without phonons or spin–orbit coupling", "program": "dft", "known_error": "In our tests on 44 magnetic insulators of 3d metals, HSE06 missed the measured gap, mostly an edge of absorption, by 0.7 eV on average, and was usually too wide."}, "notes": ["Whether the gap is direct is judged in the zone of the magnetic cell, which is twice as large as the crystal's primitive cell and folds its bands.", "An atomic sphere holds only a third to three quarters of a 4d or 5d ion's spin.", "The remaining notes are on the crystal's structure and ground state.", "The crystal's structure is within 0.1 Å of space group P6_3/mmc.", "r²SCAN+U can choose the wrong magnetic order, or give one to a crystal that really has none.", "With a U, an order of the d orbitals can distort a crystal far more than it really does."], "caution": "Some of these results are doubtful; see the notes after them.", "structure": {"cell": {"a": 5.778, "b": 9.979, "c": 14.2}, "sites": [["Ba", "4c", 0, 0.0026, 0.25], ["Ba", "8f", 0, 0.3352, 0.0892], ["Co", "4a", 0, 0, 0], ["Ru", "8f", 0, 0.331, 0.6543], ["O", "4c", 0, 0.5184, 0.25], ["O", "8f", 0, 0.1671, 0.5855], ["O", "8g", 0.2266, 0.7435, 0.25], ["O", "16h", 0.2409, 0.4113, 0.5824]], "relaxed_in": "r²SCAN+U (U = 2.3 eV on Co)", "starting_structure": "a calculated one from the Materials Project"}, "values": {"band_gap_eV": 2.24, "gap_type": "indirect", "least_direct_gap_eV": 2.28, "sizes_of_the_largest_moments_within_atomic_spheres_μB": {"Co": 2.64, "Ru": 1.51, "O": 0.23}}, "ground_state": {"method": "r²SCAN+U", "program": "dft", "energy_above_hull_meV_per_atom": 0, "band_gap_eV": 1.26, "magnetic_order": "antiferromagnetic"}, "notes_on_the_results": {"notes": ["HSE06 can hold up moments and open a false gap in a compound of a 4d or 5d metal that is really a metal, as many ruthenates and molybdates are.", "The remaining notes are on the crystal's structure and ground state.", "The crystal's relaxation began in space group P6_3/mmc with 30 atoms in the primitive cell, and didn't keep that symmetry.", "The ground state leaves out spin–orbit coupling, which is strong on Ru, and can change or remove the moments, and with them the order and any gap."]}, "run_times": {"this_property": ["HSE06 single point with band energies (60 atoms, 8 k-points, bands at 7 k-points, spin-polarised): 2.0 min on 32 vCPUs (AMD EPYC)."]}}